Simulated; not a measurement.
{"formula": "Y2Ir3Si5", "space_group": "Ibam", "property": "relaxed structure and formation energy", "method": {"name": "r²SCAN", "program": "dft", "known_error": "On alloys and other crystals with few anions or none in our tests, it missed measured formation enthalpies by 0.05 eV per atom and volumes by 1.5% on average. Its competing phases and elements may have used any of our builds. Put on one zero, their energies agreed within 0.13 meV per atom in nine of ten, but about one magnetic run in fifty ended in another state."}, "notes": ["A learned potential took the relaxation's first steps, and DFT finished it. No distortion of lower symmetry was looked for, except any that an order of spins or orbitals brings, so the crystal may be unstable against one.", "The values with spin–orbit coupling rest on a further run, with no atom moved. All the others leave it out.", "The hull is built from a list of measured and predicted phases of these elements, in the same method. Most of those were relaxed by a learned potential and then loosely by DFT, which in a few left the potential's cell as it was.", "In our tests the cohesive energies of 22 transition metals missed by 0.4 eV per atom on average, and a compound carries its elements' errors in proportion.", "The states at the Fermi level are averaged over about 0.1 eV.", "A label such as Ir1 counts that element's sites, in the structure's order.", "The formation energy is relative to hcp Y (ferromagnetic in r²SCAN, unlike the real metal; the moments lower that metal by about 40 meV per Y atom), fcc Ir and diamond Si."], "values": {"formation_energy_eV_per_atom": -1.048, "energy_above_hull_meV_per_atom": 0, "cohesive_energy_eV_per_atom": 6.34, "band_gap_eV": 0.0, "states_at_fermi_level_per_eV_per_atom": 0.33, "unenhanced_sommerfeld_coefficient_mJ_per_K2_per_mol_of_atoms": 0.77, "density_g_per_cm3": 9.0, "volume_Å3_per_atom": 16.5, "magnetic_order": "none", "formation_energy_with_spin_orbit_eV_per_atom": -1.039, "band_gap_with_spin_orbit_eV": 0.0, "states_at_fermi_level_with_spin_orbit_per_eV_per_atom": 0.32, "dimensions_of_bonding": 3, "is_polar": false, "nearest_neighbours_Å": {"Ir–Si": 2.33, "Y–Si": 2.94}, "neighbours": {"Y": "10 Si at 2.94 to 3.25 Å and 7 Ir at 3.05 to 3.42 Å", "Ir1": "6 Si (4 at 2.44 and 2 at 2.59 Å), 2 Ir at 2.91 Å and 4 Y at 3.40 Å", "Ir2": "5 Si (1 at 2.33, 2 at 2.40 and 2 at 2.44 Å) and 4 Y (1 at 3.05, 2 at 3.13 and 1 at 3.29 Å)", "Si1": "4 Ir at 2.44 Å, 2 Si at 2.91 Å and 4 Y at 3.09 Å", "Si2": "3 Ir (2 at 2.40 and 1 at 2.59 Å), 2 Si at 2.53 Å and 4 Y (2 at 3.16 and 2 at 3.25 Å) [3 more Si at 2.91 to 3.12 Å]", "Si3": "3 Ir (1 at 2.33 and 2 at 2.44 Å), 2 Si at 2.53 Å and 4 Y (1 at 2.94, 1 at 3.10 and 2 at 3.14 Å)"}, "lowest_mixture_of_other_formulas": [{"formula": "YIrSi2", "space_group": "Immm", "share_of_atoms": 0.48, "formation_energy_eV_per_atom": -1.014, "structure_is_by_analogy": true}, {"formula": "YIr2Si2", "space_group": "I4/mmm", "share_of_atoms": 0.3, "formation_energy_eV_per_atom": -1.175, "structure_is_from": "the Materials Project"}, {"formula": "YIr3Si7", "space_group": "R-3c", "share_of_atoms": 0.22, "formation_energy_eV_per_atom": -0.754, "structure_is_by_analogy": true}], "energy_above_that_mixture_meV_per_atom": -42}, "measured": ["The measured superconducting critical temperature is about 2.9 K, by susceptibility and heat capacity, on a polycrystal (Singh et al., Physical Review B, 2004).", "Measured: band gap 0 eV (a metal, no gap)."], "structure": {"cell": {"a": 9.944, "b": 11.415, "c": 5.815}, "sites": [["Y", "8j", 0.2292, 0.3695, 0], ["Ir", "4a", 0, 0, 0.25], ["Ir", "8j", 0.1146, 0.6395, 0], ["Si", "4b", 0.5, 0, 0.25], ["Si", "8g", 0, 0.2268, 0.25], ["Si", "8j", 0.1548, 0.1061, 0]], "relaxed_in": "r²SCAN", "before_relaxation": {"source": "a guess, made by putting other elements into another crystal's structure, and relaxing or resizing it with learned potentials", "space_group": "C2/c", "cell": {"a": 11.102, "b": 11.75, "c": 5.696, "beta": 118.13}, "sites": [["Y", "8f", 0.2319, 0.1329, 0.2396], ["Ir", "4e", 0, 0.5012, 0.25], ["Ir", "8f", 0.1027, 0.1409, 0.6314], ["Si", "4e", 0, 0.0143, 0.25], ["Si", "4e", 0, 0.2722, 0.25], ["Si", "4e", 0, 0.7092, 0.25], ["Si", "8f", 0.1621, 0.3944, 0.1627]]}}, "notes_on_the_results": {"notes": ["The crystal's relaxation began in space group C2/c with 20 atoms in the primitive cell, and ended within 0.03 Å of the higher symmetry of space group Ibam.", "No other structure of this formula was found to lie lower.", "The relaxed crystal is itself among the listed phases, one from the Materials Project, and the Materials Project or the COD lists a sample in that entry's space group, which needn't be the relaxed crystal's.", "No lower state came from starting with parallel or opposed spins."]}, "run_times": {"relaxation_and_ground_state": ["The learned potential PET-MAD, first guess at the structure, which DFT may not use (20 atoms): 11 s on 4 vCPUs (Intel Xeon).", "r²SCAN single point (20 atoms, 32 k-points, spin-polarised): 24 s on 4 vCPUs (AMD EPYC).", "r²SCAN single point, 10 runs (light settings): from 8 s (20 atoms, 96 k-points, spin-polarised) to 40 s (40 atoms, 72 k-points, spin-polarised) on 16 vCPUs (AMD EPYC), summing to 2.7 min.", "r²SCAN relaxation, 3 runs (20 atoms): from 15 s (144 k-points, 3 steps) to 34 s (144 k-points, 11 steps) on 16 vCPUs (AMD EPYC), summing to 66 s.", "r²SCAN single point with band energies (20 atoms, 144 k-points, bands at 217 k-points): 34 s on 16 vCPUs (Intel Xeon).", "r²SCAN single point with density of states (20 atoms, 75 k-points, 600-point k-mesh for the density of states): 34 s on 16 vCPUs (Intel Xeon).", "r²SCAN+SOC single point with density of states (20 atoms, 75 k-points, 600-point k-mesh for the density of states): 60 s on 16 vCPUs (AMD EPYC).", "Together these used 98 vCPU-minutes."]}}